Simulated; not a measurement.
{"formula": "C4H16Cl4CuN6", "space_group": "C2/c", "property": "magnetic ground state among collinear orders", "method": {"name": "r²SCAN+rVV10", "program": "dft", "known_error": "On insulators without a U in our tests, it told rightly whether a magnet has a net moment or is an antiferromagnet in 124 of 135, missed measured ordered moments by 0.4 μB on average, and gave an order to 9 of 22 that really have none. Its competing phases and elements may have used any of our builds. Put on one zero, their energies agreed within 0.13 meV per atom in nine of ten, but about one magnetic run in fifty ended in another state."}, "notes": ["The moments are spins alone, and a site's is that within a sphere whose radius is about 0.4 of its atom's shortest bond.", "A label such as Cl1 counts that element's sites, in the structure's order.", "r²SCAN binds monovalent Cu in halides too weakly against divalent Cu and the metal, by 0.3 to 0.5 eV for each Cu atom in our tests against measurement. So it makes the real CuCl, CuBr and CuI unstable, and halides with less Cu too stable.", "Without a U, the gap in r²SCAN+rVV10 of a compound with moments on an open d shell can be several times too narrow."], "caution": "Some of these results are doubtful; see the notes after them.", "structure": {"cell": {"a": 11.037, "b": 7.779, "c": 15.532, "beta": 103.95}, "sites": [["Cu", "4e", 0, 0.1502, 0.25], ["C", "8f", 0.0399, 0.3732, 0.8554], ["C", "8f", 0.1619, 0.427, 0.0062], ["N", "8f", 0.0691, 0.3457, 0.9504], ["N", "8f", 0.1973, 0.3784, 0.0909], ["N", "8f", 0.2205, 0.4424, 0.4783], ["H", "8f", 0.0035, 0.5029, 0.8386], ["H", "8f", 0.032, 0.2814, 0.6746], ["H", "8f", 0.0313, 0.2429, 0.9742], ["H", "8f", 0.1221, 0.3534, 0.8289], ["H", "8f", 0.1493, 0.2843, 0.1134], ["H", "8f", 0.2026, 0.4077, 0.4135], ["H", "8f", 0.1972, 0.0965, 0.4818], ["H", "8f", 0.2537, 0.0377, 0.864], ["Cl", "8f", 0.0062, 0.0682, 0.1112], ["Cl", "8f", 0.2004, 0.2345, 0.2893]], "relaxed_in": "r²SCAN+rVV10", "starting_structure": "a measured one from the Crystallography Open Database"}, "values": {"magnetic_order": "antiferromagnetic", "kind_of_order_is_decided_in_this_method": true, "net_moment_μB_per_formula_unit": 0.0, "site_moments_μB": {"Cu": [0.57, -0.57], "Cl1": [0.08, -0.08], "Cl2": [0.08, -0.08]}, "list_of_orders": [{"order": "the ground state's order (spins opposed in none of the Cu–Cu pairs at 6.75 Å and all at 8.12 Å)", "energy_meV_per_magnetic_atom": -5.3}, {"order": "spins opposed in half of the Cu–Cu pairs at 6.75 Å and all at 8.12 Å", "energy_meV_per_magnetic_atom": -5.3}, {"order": "spins opposed in all of the Cu–Cu pairs at 6.75 Å and all at 8.12 Å", "energy_meV_per_magnetic_atom": -5.2}, {"order": "spins opposed in none of the Cu–Cu pairs at 6.75 Å and half at 8.12 Å", "energy_meV_per_magnetic_atom": -2.7}, {"order": "parallel spins", "energy_meV_per_magnetic_atom": 0}]}, "ground_state": {"method": "r²SCAN+rVV10", "program": "dft", "energy_above_hull_meV_per_atom": 116}, "notes_on_the_results": {"notes": ["By their coarse meshes of k-points, the list's energies can be several meV off.", "Its volume ends 6% smaller than in the measured structure from which it began. The calculation leaves out thermal and zero-point expansion.", "Spins are parallel out to 7.78 Å, and opposed in all of the Cu–Cu pairs at 8.11 Å and in all at 8.52 Å. The spins form alternating (001) layers, 7.5 Å apart. With its spins parallel, the net moment is 1.00 μB per formula unit, which counts the spin outside the spheres too.", "This is the lowest state found from ten collinear starts. The list's distances and energies, per Cu, are from rougher runs with fewer k-points, on the structure relaxed from parallel spins. With the two compared states relaxed and with the full k-points, this state lies 5.5 meV per Cu below parallel spins. The list leaves out further states, from −2.7 up."]}}